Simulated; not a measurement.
{"formula": "K2Ni3Se4", "space_group": "Fmmm", "property": "relaxed structure and formation energy", "method": {"name": "r²SCAN", "program": "dft", "known_error": "On compounds other than oxides and halides in our tests, it missed measured formation enthalpies by 0.06 eV per atom and volumes by 1.6% on average. Its competing phases and elements may have used any of our builds. Put on one zero, their energies agreed within 0.13 meV per atom in nine of ten, but about one magnetic run in fifty ended in another state."}, "notes": ["A learned potential took the relaxation's first steps, and DFT finished it. No distortion of lower symmetry was looked for, except any that an order of spins or orbitals brings, so the crystal may be unstable against one.", "The hull is built from a list of measured and predicted phases of these elements, in the same method. Most of those were relaxed by a learned potential and then loosely by DFT, which in a few left the potential's cell as it was.", "In our tests the cohesive energies of 22 transition metals missed by 0.4 eV per atom on average, and a compound carries its elements' errors in proportion.", "A label such as Ni1 counts that element's sites, in the structure's order.", "The formation energy is relative to bcc K, ferromagnetic fcc Ni and trigonal Se."], "caution": "Some of these results are doubtful; see the notes after them.", "structure": {"cell": {"a": 6.051, "b": 10.369, "c": 13.439}, "sites": [["K", "8i", 0, 0, 0.3494], ["Ni", "4a", 0, 0, 0], ["Ni", "8e", 0.25, 0.25, 0], ["Se", "16m", 0, 0.1666, 0.1147]], "relaxed_in": "r²SCAN", "before_relaxation": {"source": "a calculated one from the Open Quantum Materials Database", "space_group": "Fmmm", "cell": {"a": 6.103, "b": 10.44, "c": 13.582}, "sites": [["K", "8i", 0, 0, 0.3523], ["Ni", "4a", 0, 0, 0], ["Ni", "8e", 0.25, 0.25, 0], ["Se", "16m", 0, 0.1667, 0.1138]]}}, "values": {"formation_energy_eV_per_atom": -0.745, "energy_above_hull_meV_per_atom": 0, "cohesive_energy_eV_per_atom": 3.61, "band_gap_eV": 0.57, "gap_is_direct": false, "least_direct_gap_eV": 0.75, "density_g_per_cm3": 4.49, "volume_Å3_per_atom": 23.42, "magnetic_order": "none", "dimensions_of_bonding": 3, "is_polar": false, "nearest_neighbours_Å": {"Ni–Se": 2.32, "K–Se": 3.49}, "neighbours": {"K": "8 Se (2 at 3.49, 4 at 3.52 and 2 at 3.60 Å)", "Ni1": "4 Se at 2.32 Å [NiSe₄ square, angles 83 to 97°]", "Ni2": "4 Se at 2.33 Å [NiSe₄ square, angles 83 to 97°]", "Se": "3 Ni (1 at 2.32 and 2 at 2.33 Å) and 4 K (1 at 3.49, 2 at 3.52 and 1 at 3.60 Å)"}, "shortest_distances_of_other_pairs_Å": {"Ni–Ni": 3.0, "K–Ni": 3.62}, "lowest_mixture_of_other_formulas": [{"formula": "KNi3Se3", "space_group": "P6_3/m", "share_of_atoms": 0.389, "formation_energy_eV_per_atom": -0.578, "structure_is_from": "Alexandria"}, {"formula": "KNi2Se3", "space_group": "R-3m", "share_of_atoms": 0.333, "formation_energy_eV_per_atom": -0.638, "structure_is_by_analogy": true}, {"formula": "K2NiSe2", "space_group": "Immm", "share_of_atoms": 0.278, "formation_energy_eV_per_atom": -0.967, "structure_is_by_analogy": true}], "energy_above_that_mixture_meV_per_atom": -39}, "notes_on_the_results": {"notes": ["With a gap as narrow as this crystal's, r²SCAN can put the wrong valley lowest, as it does in Ge.", "Through its 4 Se, each Ni shares edges with 4 Ni. That count leaves out K.", "Another structure of this formula, one from the Materials Project in space group Fddd, lies 1 meV per atom below the crystal, which counts as a tie, and has nearly the same volume.", "The relaxed crystal is itself among the listed phases, one built by analogy with a form of Cs₂Ni₃Se₄.", "No lower state came from starting with parallel spins.", "The band gap is indirect, from a point near k = (0.67, 0, 0) to a point near k = (0.46, 0, 1). The least direct gap lies at a point near k = (0.54, 0, 1). Here k is in the reciprocal axes of the conventional cell.", "At its size, the gap in r²SCAN is typically 20 to 40% too narrow, by our tests, and can be under half the real one."]}, "run_times": {"relaxation_and_ground_state": ["The learned potential PET-OMat, first guess at the structure, which DFT may not use (9 atoms): 12 s on 4 vCPUs (AMD EPYC).", "r²SCAN single point, 5 runs (9 atoms): from 8 s (63 k-points, light settings) to 29 s (6×6×6 k-mesh) on 4 vCPUs (Intel Xeon), summing to 1.7 min.", "r²SCAN relaxation (9 atoms, 5×5×5 k-mesh, 4 steps): 22 s on 4 vCPUs (Intel Xeon).", "r²SCAN single point with band energies (9 atoms, 5×5×5 k-mesh, bands at 115 k-points): 13 s on 16 vCPUs (Intel Xeon).", "r²SCAN single point with band energies (9 atoms, 5×5×5 k-mesh, bands at 16 k-points): 16 s on 4 vCPUs (Intel Xeon).", "Together these used 14 vCPU-minutes."]}}